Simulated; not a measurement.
{"formula": "Ca4Bi6O13", "space_group": "Amm2", "property": "effective masses", "method": {"name": "r²SCAN without spin–orbit coupling or phonons, as the bare bands' conductivity masses, averaged over each edge's carriers at 300 K", "program": "The DFT code and BoltzTraP2 26.3.1", "known_error": "In our tests against HSE06 with spin–orbit coupling, r²SCAN's mean masses were 8% off for the electrons of 12 semiconductors and 13% off for the holes of nine, which were mostly too light."}, "notes": ["A carrier's mass is the harmonic mean over directions.", "The distance to the next band is the least at one k-point, among the states within 0.1 eV of the edge.", "Spin–orbit coupling on its heavy atoms can change the masses markedly.", "Values are capped at 50 mₑ. A heavier mass is only rough, and the interpolation's noise can make it far too light.", "The calculated cell is nearly 2 copies of a smaller one. That folds the bands, so the next band can be the same one, brought from another wavevector.", "The remaining notes are on the crystal's structure and ground state.", "With spin–orbit coupling a gap in r²SCAN is usually too narrow, so it needn't be nearer the real one than the gap without."], "values": {"electron_mass_mₑ": 0.39, "electron_masses_by_direction_mₑ": {"along a": 0.14, "along c": 1.8, "along b": "over 50"}, "electron_density_of_states_mass_mₑ": 1.7, "effective_density_of_conduction_states_at_300_K_per_cm3": 5.7e+19, "distance_to_the_next_conduction_band_eV": 0.47, "hole_mass_mₑ": 1.4, "hole_masses_by_direction_mₑ": {"along b": 0.83, "along c": 1.9, "along a": 2.8}, "hole_density_of_states_mass_mₑ": 1.5, "effective_density_of_valence_states_at_300_K_per_cm3": 4.6e+19, "distance_to_the_next_valence_band_eV": 0.25}, "structure": {"cell": {"a": 7.229, "b": 17.473, "c": 5.935}, "sites": [["Ca", "8f", 0.2469, 0.2147, 0], ["Bi", "4c", 0.2723, 0, 0.0707], ["Bi", "4d", 0, 0.1118, 0.5495], ["Bi", "4e", 0.5, 0.1136, 0.558], ["O", "2a", 0, 0, 0.168], ["O", "4d", 0, 0.217, 0.7156], ["O", "4e", 0.5, 0.2203, 0.706], ["O", "8f", 0.2433, 0.1536, 0.3559], ["O", "8f", 0.267, 0.0895, 0.8401]], "relaxed_in": "r²SCAN", "starting_structure": "a calculated one from the Materials Project"}, "ground_state": {"method": "r²SCAN", "program": "dft", "energy_above_hull_meV_per_atom": 4, "magnetic_order": "none"}, "notes_on_the_results": {"notes": ["Electrons: 0.14 mₑ along a, 1.77 along c and 420 along b, with a harmonic mean of 0.39. Their density-of-states mass, with all bands and valleys, is 1.74 mₑ. At the edge's own wavevector, the next band lies 0.65 eV higher. Among the states within 0.1 eV of the edge, that vertical distance falls to about 0.47 eV.", "The remaining notes are on the crystal's structure and ground state.", "The crystal's relaxation began in space group Pm with 23 atoms in the primitive cell, and ended within 0.03 Å of the higher symmetry of space group Amm2.", "Without spin–orbit coupling, a wide gap in r²SCAN of an oxide of Bi is typically within about 10% of the measured edge of absorption."]}, "run_times": {"this_property": ["r²SCAN single point with band energies, 6 runs (23 atoms, 24 k-points): from 19 s (bands at 52 k-points) to 1.9 min (bands at 320 k-points) on 16 vCPUs (AMD EPYC), summing to 7.1 min.", "r²SCAN single point with band energies (23 atoms, 24 k-points, bands at 1 k-point): 17 s on 4 vCPUs (AMD EPYC).", "BoltzTraP2, band interpolation and Boltzmann transport (23 atoms, 5 bands, 811 irreducible k-points): 31 s on 4 vCPUs (AMD EPYC).", "Together these used 2.0 vCPU-hours."]}}